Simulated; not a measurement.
{"formula": "Ti2GeSi3", "space_group": "C222_1", "property": "surface energy and work function", "of": {"face": "(1 1 0)", "termination": "2 Si, with 2 Ti at 1.39 Å beneath it as cut"}, "method": {"name": "r²SCAN on a slab", "program": "dft", "known_error": "In our r²SCAN tests, work functions were 0.2 eV too low on average and up to 0.7 (37 faces of 16 crystals), and five elements' mean surface energies within 21% of measurement; compounds' are untested."}, "notes": ["The surface stress is rough: in our test on one face of a metal, it went from 0.8 to 1.9 N/m with the mesh and the thickness.", "The cut isn't flat, but goes round some atoms.", "The cut breaks 24.2 Ti–Si (2.56 to 2.82 Å), 19.3 Si–Si (2.51 to 2.82 Å), 14.5 Ge–Si (2.59 to 2.82 Å), 4.8 Ti–Ge (2.78 Å) and 4.8 Ti–Ti (3.22 Å) bonds per nm², for the two new faces together.", "The slab is bare and stoichiometric. A learned potential (PET-OMat) chose its cut and starting positions, from which r²SCAN relaxed it. A reconstruction may have been missed, and no other thickness was tried."], "structure": {"cell": {"a": 4.843, "b": 8.335, "c": 8.581}, "sites": [["Ti", "4a", 0.2472, 0, 0], ["Ti", "4b", 0, 0.751, 0.25], ["Ge", "4b", 0, 0.4146, 0.25], ["Si", "4b", 0, 0.0873, 0.25], ["Si", "8c", 0.244, 0.1638, 0.4968]], "relaxed_in": "r²SCAN", "starting_structure": "an ordered model of a disordered alloy, made by putting other elements into a structure from the Materials Project or the Crystallography Open Database and relaxing it with the learned potential PET-OMat", "slab": {"atoms": 36, "thickness_A": 12.6, "surface_cell": {"a": 4.82, "b": 8.58, "gamma": 90.0}}}, "values": {"surface_energy_J_per_m2": 1.84, "work_function_eV": 4.33, "tensile_surface_stress_averaged_over_directions_N_per_m": 0.2, "outer_atoms_move_out_from_slab_middle_A": {"Si": -0.67}}, "ground_state": {"method": "r²SCAN", "program": "dft", "energy_above_hull_meV_per_atom": 65, "magnetic_order": "none"}, "notes_on_the_results": {"notes": ["Relaxing forms new Si–Si bonds of 2.45 Å in place of severed ones."]}, "run_times": {"this_property": ["The learned potential PET-OMat, first guess at the structure, which DFT may not use (12 atoms): 8 s on 4 vCPUs (Intel Xeon).", "The learned potential PET-OMat, screening and relaxations of candidate slabs, 4 runs (at most 112 atoms): from 37 s (1 face) to 4.9 min (16 faces) on 16 vCPUs, summing to 7.7 min.", "r²SCAN relaxation in a fixed cell, 4 runs (cell with vacuum, 6 steps): from 50 s (36 atoms, 40 k-points) to 92 s (60 atoms, 25 k-points) on 16 vCPUs (AMD EPYC), summing to 4.7 min.", "r²SCAN single point, 7 runs: from 21 s (12 atoms, 1,152 k-points) to 2.9 min (60 atoms, 49 k-points, cell with vacuum) on 16 vCPUs, summing to 7.8 min.", "Together these used 5.4 vCPU-hours.", "These runs were for 4 cuts of its faces together."]}}